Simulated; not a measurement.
{"formula": "Zr3Co2PdAl3", "space_group": "P-62m", "property": "magnetic ground state among collinear orders", "method": {"name": "r²SCAN", "program": "dft", "known_error": "On metals of V to Ni other than oxides and halides in our tests, it told rightly whether a magnet has a net moment or is an antiferromagnet in 82 of 96, made strong magnets' net moments 14% too large on average, and gave moments to 13 of 22 that have no magnetic order. Its competing phases and elements may have used any of our builds. Put on one zero, their energies agreed within 0.13 meV per atom in nine of ten, but about one magnetic run in fifty ended in another state."}, "notes": ["The moments are spins alone, and a site's is that within a sphere whose radius is about 0.4 of its atom's shortest bond.", "r²SCAN puts the magnetic metals Cr, Fe and Co too low in energy beside many of their compounds, so one that has been made can seem unstable, most of all where that element is among its competing phases.", "Plain r²SCAN's moments in the antiferromagnetic metals that we tested were about right where the measured ones are large, but 1 to 2 μB too high where those are about 2 μB or less. Plain r²SCAN also gives moments, small or large, to many metals that have no magnetic order."], "caution": "Some of these results are doubtful; see the notes after them.", "structure": {"cell": {"a": 7.107, "c": 3.39}, "sites": [["Zr", "3f", 0.4111, 0, 0], ["Co", "2d", "1/3", "2/3", 0.5], ["Pd", "1a", 0, 0, 0], ["Al", "3g", 0.7356, 0, 0.5]], "relaxed_in": "r²SCAN", "starting_structure": "a calculated one from the Open Quantum Materials Database"}, "values": {"magnetic_order": "antiferromagnetic", "kind_of_order_is_decided_in_this_method": true, "net_moment_μB_per_formula_unit": 0.0, "site_moments_μB": {"Co": [1.15, -1.15]}, "list_of_orders": [{"order": "the ground state's order (spins opposed in none of the Co–Co pairs at 3.38 Å and all at 4.10 Å)", "energy_meV_per_magnetic_atom": -51}, {"order": "spins opposed in none of the Co–Co pairs at 3.38 Å and 2/3 at 4.10 Å", "energy_meV_per_magnetic_atom": -32}, {"order": "spins opposed in none of the Co–Co pairs at 3.38 Å and 1/3 at 4.10 Å", "energy_meV_per_magnetic_atom": -13.6}, {"order": "parallel spins (0.8 μB on Co)", "energy_meV_per_magnetic_atom": 0}, {"order": "spins opposed in all of the Co–Co pairs at 3.38 Å and 2/3 at 4.10 Å (0.5 μB on Co)", "energy_meV_per_magnetic_atom": 50}]}, "ground_state": {"method": "r²SCAN", "program": "dft", "energy_above_hull_meV_per_atom": 2}, "notes_on_the_results": {"notes": ["By their coarse meshes of k-points, the list's energies can be several meV off.", "Spins are parallel out to 3.39 Å, and opposed in all of the Co–Co pairs at 4.10 Å and in all at 5.32 Å. The spins form alternating (100) layers, 2.0 to 4.1 Å apart.", "This is the lowest state found from 11 collinear starts. The list's distances and energies, per Co, are from rougher runs with fewer k-points, on the structure relaxed from parallel spins. With the two compared states relaxed and with the full k-points, this state lies 49 meV per Co below parallel spins. The list leaves out further states, from +18.4 up."]}}